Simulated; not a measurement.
{"formula": "Ba3Bi2Sb4", "space_group": "C2/m", "property": "electric field gradients and quadrupole couplings", "method": {"name": "r²SCAN+rVV10", "program": "dft", "known_error": "In our tests on 74 crystals, 83 quadrupole couplings of various elements lay typically 10% from the measured ones, and within 25% four times in five, though small ones can be far off."}, "notes": ["The gradients are for atoms at rest. Vzz is the tensor's principal value of largest size. A coupling is the size of eQVzz/h, for the isotope's tabulated quadrupole moment Q (Stone, IAEA, INDC(NDS)-0833, 2021, and for Bi arXiv:2503.19488). A site's number counts its element's sites in the structure's order. The gradients are calculated with harder PAW data than usual, which can change the gradients at elements other than Bi by about a tenth.", "Spin–orbit coupling is left out, which can move the gradients at and beside Bi and Sb. In our tests it moved some heavy elements' by next to nothing, and Bi's in Bi₂Se₃ by over half."], "structure": {"cell": {"a": 13.274, "b": 5.131, "c": 10.178, "beta": 105.18}, "sites": [["Ba", "2a", 0, 0, 0], ["Ba", "4i", 0.3371, 0, 0.3311], ["Bi", "4i", 0.3707, 0, 0.7109], ["Sb", "4i", 0.0372, 0, 0.3764], ["Sb", "4i", 0.2929, 0, 0.9673]], "relaxed_in": "r²SCAN+rVV10", "starting_structure": "a calculated one from the Alexandria database"}, "values": {"sites": {"Ba1": {"Vzz_1e21_V_per_m2": 1.4, "asymmetry": 0.05, "isotope": "137Ba", "quadrupole_coupling_size_MHz": 8.01, "highest_NQR_line_MHz": 4.0}, "Ba2": {"Vzz_1e21_V_per_m2": 1.76, "asymmetry": 0.53, "isotope": "137Ba", "quadrupole_coupling_size_MHz": 10.1, "highest_NQR_line_MHz": 5.25}, "Bi": {"Vzz_1e21_V_per_m2": -84.5, "asymmetry": 0.21, "Vzz_axis": "at 81° to its shortest bond (to Sb)", "isotope": "209Bi", "quadrupole_coupling_size_MHz": 862, "highest_NQR_line_MHz": 143}, "Sb1": {"Vzz_1e21_V_per_m2": -32.0, "asymmetry": 0.33, "isotope": "121Sb", "quadrupole_coupling_size_MHz": 421, "highest_NQR_line_MHz": 124}, "Sb2": {"Vzz_1e21_V_per_m2": -32.7, "asymmetry": 0.35, "isotope": "121Sb", "quadrupole_coupling_size_MHz": 429, "highest_NQR_line_MHz": 126}}}, "ground_state": {"method": "r²SCAN+rVV10", "program": "dft", "energy_above_hull_meV_per_atom": 93, "magnetic_order": "none"}, "notes_on_the_results": {"notes": ["By Löwdin's projections, Bi's p orbital along the axis of Vzz holds 1.38 electrons, and the two across it 0.97 each on average. These counts move charge from anions to cations, so they compare only between sites with like neighbours, and to about 0.03 electron. In our tests such counts followed large changes of a gradient, but not always those of about 10%.", "At Ba1, Ba2, Sb1 and Sb2, a coarser mesh of k-points may change the gradient by up to a quarter, or by 0.04 × 10²¹ V/m² where it is small."]}, "run_times": {"this_property": ["r²SCAN+rVV10 single point with electric field gradients, 2 runs (9 atoms, 800 eV cutoff): 52 s (675 k-points) and 89 s (1,280 k-points) on 16 vCPUs (AMD EPYC).", "r²SCAN+rVV10 single point (9 atoms, 288 k-points): 20 s on 16 vCPUs (AMD EPYC).", "Together these used 43 vCPU-minutes."]}}